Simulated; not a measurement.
{"formula": "Mg3Ga3Al", "space_group": "C2/m", "property": "electric field gradients and quadrupole couplings", "method": {"name": "r²SCAN", "program": "dft", "known_error": "In our tests on 74 crystals, 83 quadrupole couplings of various elements lay typically 10% from the measured ones, and within 25% four times in five, though small ones can be far off."}, "notes": ["The gradients are for atoms at rest. Vzz is the tensor's principal value of largest size. A coupling is the size of eQVzz/h, for the isotope's tabulated quadrupole moment Q (Stone, IAEA, INDC(NDS)-0833, 2021). A site's number counts its element's sites in the structure's order."], "caution": "Some of these results are doubtful; see the notes after them.", "structure": {"cell": {"a": 10.211, "b": 4.211, "c": 13.51, "beta": 110.91}, "sites": [["Mg", "4i", 0.0059, 0, 0.3631], ["Mg", "4i", 0.1068, 0, 0.9244], ["Mg", "4i", 0.2377, 0, 0.2181], ["Ga", "4i", 0.3776, 0, 0.4383], ["Ga", "4i", 0.3847, 0, 0.9234], ["Ga", "4i", 0.4723, 0, 0.7694], ["Al", "4i", 0.2675, 0, 0.5895]], "relaxed_in": "r²SCAN", "starting_structure": "a calculated one from the Alexandria database"}, "values": {"sites": {"Mg1": {"Vzz_1e21_V_per_m2": 1.18, "asymmetry": 0.04, "isotope": "25Mg", "quadrupole_coupling_size_MHz": 5.66, "highest_NQR_line_MHz": 1.7}, "Mg2": {"Vzz_1e21_V_per_m2": -0.25, "asymmetry": 0.91, "isotope": "25Mg", "quadrupole_coupling_size_MHz": 1.22, "highest_NQR_line_MHz": 0.327}, "Mg3": {"Vzz_1e21_V_per_m2": -0.74, "asymmetry": 0.11, "isotope": "25Mg", "quadrupole_coupling_size_MHz": 3.55, "highest_NQR_line_MHz": 1.06}, "Ga1": {"Vzz_1e21_V_per_m2": 3.33, "asymmetry": 0.39, "isotope": "69Ga", "quadrupole_coupling_size_MHz": 13.8, "highest_NQR_line_MHz": 7.06}, "Ga2": {"Vzz_1e21_V_per_m2": 2.26, "asymmetry": 0.94, "isotope": "69Ga", "quadrupole_coupling_size_MHz": 9.33, "highest_NQR_line_MHz": 5.31}, "Ga3": {"Vzz_1e21_V_per_m2": -2.45, "asymmetry": 0.64, "isotope": "69Ga", "quadrupole_coupling_size_MHz": 10.1, "highest_NQR_line_MHz": 5.41}, "Al": {"Vzz_1e21_V_per_m2": 0.93, "asymmetry": 0.88, "Vzz_axis": "towards a neighbouring Ga", "isotope": "27Al", "quadrupole_coupling_size_MHz": 3.29, "highest_NQR_line_MHz": 0.889}}}, "ground_state": {"method": "r²SCAN", "program": "dft", "energy_above_hull_meV_per_atom": 39, "magnetic_order": "none"}, "notes_on_the_results": {"notes": ["By Löwdin's projections, Al's p orbital along the axis of Vzz holds 0.75 electrons, and the two across it 0.80 each on average. These counts move charge from anions to cations, so they compare only between sites with like neighbours, and to about 0.03 electron. In our tests an imbalance of under 0.2 electron followed the gradient poorly.", "At Mg1, Mg2, Mg3, Ga1, Ga2 and Ga3, a coarser mesh of k-points may change the gradient by up to a quarter, or by 0.04 × 10²¹ V/m² where it is small.", "Where the asymmetry is near 1, Vzz's sign and axis say little."]}, "run_times": {"this_property": ["r²SCAN single point with electric field gradients, 2 runs (14 atoms): 18 s (400 k-points) and 26 s (800 k-points) on 16 vCPUs (AMD EPYC).", "r²SCAN single point (14 atoms, 400 k-points): 21 s on 16 vCPUs (AMD EPYC).", "Together these used 17 vCPU-minutes."]}}